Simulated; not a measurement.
{"step": "SiH3OC(CH3)(CHC(CH3)(O))* → acac* + SiH3*", "abbreviations": {"acac": "acetylacetonate, C5H7O2"}, "face": "Co(0001)", "about": "Part of a network of reactions for the thermal atomic layer deposition of Co on itself. The slab was cut from the crystal at rev-vdW-DF2's lattice (a = 2.478, c = 4.003 Å), and is 6.0 Å thick, with its lowest 50% of atoms held. It's a magnet in rev-vdW-DF2, with up to 1.7 μB on an atom, and the learned potentials that proposed its structures take no spin.", "method": "Plane-wave PAW DFT in our DFT code. rev-vdW-DF2 made the structures and vibrations, from starts that learned potentials proposed, and r²SCAN+rVV10, optB88-vdW and RPBE are single points on those structures. optB88-vdW is close kin to rev-vdW-DF2, so their agreement shows little, and RPBE has no dispersion, so it binds large fragments too weakly. A star marks what is adsorbed. Each fragment is alone in its cell on a clean face, where a film that grows is crowded and rough. Energies are electronic, with no zero-point energy unless they say so. The slab is Co64, with its lowest 32 atoms held, in a cell of 0.85 nm² by 27.5 Å, with a dipole correction. Its k-mesh is 2×2 shifted for structures and 3×3 shifted for energies, which are extrapolated from a Gaussian smearing of 0.2 eV. Each energy had a search for lower electronic states. rev-vdW-DF2's also tested for a magnet, and the other methods have spin only where it found one. Wavenumbers are with the slab held still, so by the reduced mass the stretch of a bond to one of its atoms is too low, by up to about half where that atom is much the lighter. Reactants and products are each at their lowest found, and apart, from runs that aren't among those timed here. For a metal complex that any cycle doses, a whole silane, H2, O2, O3 and N2O, that is only among the forms in which it lands from the gas. Free molecules and solids were relaxed in rev-vdW-DF2 too, in cells and meshes of their own, and each method has one cutoff for them and the slab. Atoms count as bonded within 1.22 times the sum of their covalent radii plus 0.1 Å, and hollows of different stacking aren't told apart.", "search": "The learned potential PET-MAD began 36 scans and 80 guesses with the bonds half made, and refined the lowest. Another learned potential climbed from 32 copies of the lowest tops. DFT tried 4 of the lowest paths, and a lower one may exist. Moves between sites and conformers are taken to be faster than the step. One calculator jumped between all these structures, which is the likely cause of any warning on its trajectory's energy.", "known_errors": ["Against 15 barriers of small molecules on Ru, Rh, Ir and NiAl, derived from measurements (three are those of functionals that match molecular beams, one of them RPBE), the mean absolute error was 0.41 eV (46% of the mean size) in rev-vdW-DF2, 0.50 (55%) in r²SCAN+rVV10, 0.35 (39%) in optB88-vdW and 0.16 (18%) in RPBE. On average rev-vdW-DF2 put the 7 from the gas 0.56 eV (77%) too low, the 5 splittings on the surface 0.29 eV (31%) too low and the 3 recombinations 0.28 eV (22%) too high. In rev-vdW-DF2, 29 differences between them of over 0.2 eV (0.87 on average) were 58% off, and 86% had the right sign. So rev-vdW-DF2 missed our pass mark (0.2 eV and 25%, with differences under 50% off and 85% right in sign). RPBE met it. Trends between faces are barely tested. No measured case had a halogen, a precursor or a large ligand, or was on Mo or a silicide.", "A random 162 steps were searched again on PET-MAD alone, about three times as hard and from another seed. In rev-vdW-DF2 its top was over 0.1 eV lower (about 14% of a typical barrier) in 24, and that much higher in 11. Only 10 of the lower ones were converged saddles that lead to the products, and those were at most 0.5 eV lower.", "As a test of the program alone, VASP made r²SCAN+rVV10 single points on the same structures for 1099 steps of smaller fragments without spin. Its barriers differed from our DFT code's by a mean 0.004 eV (0.6% of their mean size), and by at most 0.03."], "outcome": "On the lowest proposed path DFT couldn't converge this step's saddle, so the barrier is only an estimate, which may be too high or too low. The top is no stationary point: DFT relaxed it with its reacting coordinates held where PET-MAD's path was highest, and with springs on any other bond within the adsorbate that was about to part. ", "reaction_energy_eV": {"rev-vdW-DF2": -1.91, "r²SCAN+rVV10": -1.95, "optB88-vdW": -1.52, "RPBE": -0.91, "range": "1.04 eV, 66% of their mean size (0.43 eV without RPBE)", "signs": "agree"}, "in_rev-vdW-DF2": {"apart": {"SiH3OC(CH3)(CHC(CH3)(O))*": "O to 2 Co", "acac*": "C to 1 Co (×2); O to 2 Co (×2); C to 2 Co", "SiH3*": "Si to 3 Co; H to 1 Co (×2)"}, "at_the_top": {"bonds_to_the_slab_Å": {"O6–Co(s)": [1.97]}, "own_bonds_Å": {"C1–C5": 1.5, "C5–O6": 1.26, "C5–C7": 1.44, "C7–C9": 1.37, "C9–C10": 1.49, "C9–O14": 1.35, "O14–Si15": 1.67, "Si15–H16": 1.49, "Si15–H17": 1.48, "Si15–H18": 1.49}, "bader_charge_e": -0.08, "bader_charges_e": {"C1": -0.02, "C5": 0.83, "O6": -1.14, "C7": -0.04, "C9": 0.55, "C10": 0.02, "O14": -1.36, "Si15": 2.8}, "work_function_eV": {"clean": 5.21, "with_it": 3.48}, "d_band_centre_of_the_bonded_atoms_when_clean_eV": -1.39, "moment_of_the_cell_μB": {"clean": 106.89, "with_it": 106.65}, "largest_move_of_a_slab_atom_Å": 0.14, "wavenumbers_cm-1": "19 29 36 58 66 85 102 113 132 146 156 161 213 271 357 403 469 519 571 589 692 709 748 794 880 917 933 942 974 987 989 998 1018 1176 1275 1326 1334 1366 1395 1398 1410 1417 1473 1573 2165 2185 2213 2840 2874 2945 2992 3030 3049 3072", "structure_Å": "C1 0.00 0.00 3.20; H2 -0.19 1.01 2.80; H3 -0.43 -0.09 4.21; H4 -0.53 -0.70 2.52; C5 1.46 -0.30 3.15; O6 2.11 -0.11 2.08; C7 2.11 -0.85 4.31; H8 1.44 -1.13 5.13; C9 3.45 -1.05 4.46; C10 4.53 -0.61 3.53; H11 5.48 -0.56 4.06; H12 4.64 -1.34 2.70; H13 4.29 0.35 3.06; O14 3.94 -1.70 5.55; Si15 3.09 -2.65 6.63; H16 2.31 -3.68 5.88; H17 4.15 -3.27 7.47; H18 2.18 -1.83 7.47; Co(s) 1.81 0.10 0.14"}}, "notes": ["SiH3OC(CH3)(CHC(CH3)(O))* is taken as it lands from the gas, with no full bond from its Si to the slab. A form with one may be much lower, and may be the one in which it lands on another face.", "Past the top further bonds part, to give acac* + SiH* + 2 H*, so the path doesn't end at the equation's products, and any backward rate follows only from detailed balance.", "In RPBE the reactant lies above the free molecule at this structure, so that method's rates here mean little.", "In RPBE the top lies below the reactants or the products, so the barrier is only the rise to the higher of those."], "doubts": ["Some of these results are doubtful; see the notes after them."], "notes_on_the_results": {"doubts": ["On PET-MAD the molecule broke as it landed in 100 of 112 tries, so it probably also has a faster way to split than this one."]}, "run_times": ["a search for a fragment's poses with the learned potential PET-MAD (82 atoms): 1,326 s on 16 vCPUs (AMD EPYC).", "a search for a step's saddles with the learned potential PET-MAD (82 atoms): 5,276 s on 16 vCPUs (Intel Xeon).", "rev-vdW-DF2 search for a saddle and its ends in our DFT code, with the learned potential PET-MAD choosing the steps (82 atoms): 7,581 s on 16 vCPUs (Intel Xeon).", "rev-vdW-DF2 relaxation of a slab in our DFT code (64 atoms): 82 s on 16 vCPUs (Intel Xeon).", "rev-vdW-DF2 single point on a slab in our DFT code, with a search for lower electronic states, 3 runs (64 to 82 atoms): 202 to 391 s each on 16 vCPUs (AMD EPYC, Intel Xeon).", "r²SCAN+rVV10 single point on a slab in our DFT code, with a search for lower electronic states, 2 runs (64 to 82 atoms): 370 to 774 s each on 16 vCPUs (Intel Xeon).", "optB88-vdW single point on a slab in our DFT code, with a search for lower electronic states, 2 runs (64 to 82 atoms): 180 to 291 s each on 16 vCPUs (AMD EPYC).", "RPBE single point on a slab in our DFT code, with a search for lower electronic states, 2 runs (64 to 82 atoms): 336 to 527 s each on 16 vCPUs (Intel Xeon).", "searches for saddles and their ends with a learned potential, and not DFT (82 atoms): 15 s on one shared H100.", "rev-vdW-DF2 force constants of an adsorbate by finite differences in our DFT code, 3 runs (82 atoms): 1,192 to 2,034 s each on 16 vCPUs (AMD EPYC, Intel Xeon)."]}